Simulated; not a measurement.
{"formula": "NiVF6", "space_group": "P-1", "property": "vacancy", "of": {"defect": "Ni vacancy", "charge": 0}, "method": {"name": "r²SCAN+U (U = 2.4 eV on Ni and 1 eV on V) supercell, relaxed in a fixed cell", "program": "dft", "known_error": ""}, "notes": ["It is in an antiferromagnetic supercell of 96 atoms that repeats every 10.0 Å.", "With a U, the energy of elemental Ni has a shift that is fitted to measured formation enthalpies.", "In the compound the chemical potential of Ni is at most its element's, and wherever it is lower, the vacancy costs less by as much.", "Only the neutral defect was calculated, though in a crystal with a gap a charged one may cost less.", "The remaining notes are on the crystal's structure and ground state.", "The crystal's structure is within 0.1 Å of space group R-3.", "In our tests on five chlorides and bromides, the gap in r²SCAN with a U was up to 1.5 eV too narrow. We have tested no fluoride, whose gap may be several eV too narrow.", "r²SCAN+U can choose the wrong magnetic order, or give one to a crystal that really has none.", "With a U, an order of the d orbitals can distort a crystal far more than it really does."], "structure": {"cell": {"a": 4.961, "b": 4.977, "c": 5.298, "alpha": 89.74, "beta": 62.12, "gamma": 60.35}, "sites": [["Ni", "1a", 0, 0, 0], ["V", "1g", 0, 0.5, 0.5], ["F", "2i", 0.1201, 0.141, 0.2649], ["F", "2i", 0.1266, 0.2608, 0.7432], ["F", "2i", 0.4791, 0.3783, 0.2542]], "relaxed_in": "r²SCAN+U (U = 2.4 eV on Ni and 1 eV on V)", "starting_structure": "a calculated one, made by putting other elements into a structure from the Materials Project or the Crystallography Open Database and relaxing it with the learned potential PET-OMat"}, "values": {"formation_energy_with_its_atom_put_in_its_element_eV": 4.1, "element_as": "Ni's fitted energy", "change_of_net_moment_muB": 0.0}, "ground_state": {"method": "r²SCAN+U", "program": "dft", "energy_above_hull_meV_per_atom": 0, "magnetic_order": "antiferromagnetic"}, "notes_on_the_results": {"notes": ["Relaxing moves the nearest atoms: 6 F by 0.10 Å outwards on average.", "The crystal's gap in r²SCAN+U is 1.42 eV, and the vacancy leaves 2.0 empty states about 0.1 eV above the valence band. Its filled levels lie up to about 0.1 eV above the valence band.", "If Ni's charge in the crystal is +2, as was assumed, its vacancy leaves two holes. A U can hold them on single atoms, so relaxations were started with them on chosen atoms, and with none chosen. In the lowest, they go partly to 2 V at 3.6 Å and 2 V at 3.7 Å from the empty site. The moment within those atoms' spheres is 0.5 μB, against 0.8 in the crystal. Of the three starts, one ended in that state. The start on 1 V at 3.6 Å and 1 V at 6.1 Å ended with them partly on 2 V at 3.6 Å, at about the same energy, and with a net moment of 2.7 μB in the cell against the lowest's 0.0. The start with none chosen ended with them partly on 2 V at 3.6 Å, at about the same energy, and with a net moment of 2.7 μB in the cell against the lowest's 0.0. No start put a lone hole on a single anion. Other placements may be lower.", "A learned potential (PET-OMat) gave DFT its first guess, and found no other low minimum by pushing the atoms around this vacancy. Two further starting structures for DFT had a new bond between two of the vacancy's anions. Those gave no clearly lower form.", "The remaining notes are on the crystal's structure and ground state.", "The crystal's relaxation began in space group R-3 with 8 atoms in the primitive cell, and didn't keep that symmetry."]}, "run_times": {"this_property": ["The learned potential PET-OMat, relaxations of a supercell with a vacancy (95 atoms, 1 defect position): 96 s on 16 vCPUs (AMD EPYC).", "r²SCAN+U single point, 5 runs (spin-polarised): from 14 s (16 atoms, 108 k-points) to 7.2 min (95 atoms, 6 k-points) on 16 vCPUs (Intel Xeon), summing to 18 min.", "r²SCAN+U single point (16 atoms, 36 k-points, spin-polarised): 19 s on 4 vCPUs (Intel Xeon).", "r²SCAN+U relaxation in a fixed cell, 9 runs (6 k-points, spin-polarised): from 43 s (96 atoms, 6 steps) to 16 min (95 atoms, 9 steps) on 16 vCPUs, summing to 57 min.", "r²SCAN+U relaxation in a fixed cell, with its SCF unconverged (95 atoms, 6 k-points, spin-polarised): 13 min on 16 vCPUs (Intel Xeon).", "Together these used 24 vCPU-hours.", "Its runs, timed or not, include those on the perfect crystal, but not any shared ones behind its element's energy."]}}